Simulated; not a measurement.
{"formula": "Sc4RuAl", "space_group": "F-43m", "property": "Mössbauer parameters", "of": {"nucleus": "99Ru"}, "method": {"name": "r²SCAN", "program": "dft", "known_error": "In our tests its isomer shifts missed 11 measured ones by 0.06 mm/s on average, of a range of 1.9."}, "notes": ["The parameters are for atoms at rest. Velocities are for the γ ray of 89.4 keV. The coupling is eQVzz, for the excited level's tabulated quadrupole moment Q of +231 mb (Stone, IAEA, INDC(NDS)-0833, 2021).", "The isomer shift is against Ru metal, from the density at the nucleus by a straight line that is fitted to the measured shifts of 11 sites. Four of those are complex ions, which we calculated in salts of our own choice. We haven't compared this nucleus's calculated couplings with measured ones."], "structure": {"cell": {"a": 12.566}, "sites": [["Sc", "16e", 0.1041, 0.1041, 0.1041], ["Sc", "24f", 0.3096, 0, 0], ["Sc", "24g", 0.5564, 0.25, 0.25], ["Ru", "16e", 0.8927, 0.8927, 0.8927], ["Al", "16e", 0.3301, 0.3301, 0.3301]], "relaxed_in": "r²SCAN", "starting_structure": "a calculated one from the Alexandria database"}, "values": {"sites": {"Ru": {"isomer_shift_mm_per_s": 0.29, "quadrupole_coupling_mm_per_s": 0.45, "Vzz_1e21_V_per_m2": 5.81, "asymmetry": 0, "Vzz_axis": "along ⟨111⟩"}}}, "ground_state": {"method": "r²SCAN", "program": "dft", "energy_above_hull_meV_per_atom": 28, "magnetic_order": "none"}, "notes_on_the_results": {"notes": ["By Löwdin's projections, Ru's d orbitals hold 7.72 electrons, and dxy + dx²−y² − (dxz + dyz)/2 − dz² is −0.02, with z along the axis of Vzz. These counts move charge from anions to cations, so they compare only between sites with like neighbours, and to about 0.03 electron. A positive imbalance makes Vzz more positive, but uneven p orbitals, which aren't counted, often outweigh it."]}, "run_times": {"this_property": ["r²SCAN single point with electric field gradients, 2 runs (24 atoms): 11 s (6×6×6 k-mesh) and 23 s (7×7×7 k-mesh) on 16 vCPUs.", "r²SCAN single point (24 atoms, 6×6×6 k-mesh): 24 s on 16 vCPUs (Intel Xeon).", "Together these used 15 vCPU-minutes."]}}